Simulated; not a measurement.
{"formula": "Na3Sr(CO3)(PO4)", "space_group": "P2_1", "property": "piezoelectric response", "method": {"name": "r²SCAN, from the Berry phases and stresses of strained cells, the Born charges and the vibrations at Γ, at 0 K", "program": "dft", "known_error": "In our tests of r²SCAN on three crystals like wurtzite, d₃₃ was 2 to 20% from the measured one, and a soft crystal's coefficients, or those whose electrons' and atoms' parts largely cancel, can be much further off."}, "notes": ["The coefficients are the independent ones of one domain, in Voigt's notation, with x along a and y in the plane of a and b. e is for a held strain, and d for a free crystal. Both change sign in the inverted crystal.", "The remaining notes are on the crystal's structure and ground state.", "The gap in r²SCAN is typically 20 to 30% too narrow, by our tests."], "caution": "Some of these results are doubtful; see the notes after them.", "structure": {"cell": {"a": 5.28, "b": 6.864, "c": 9.096, "beta": 91.31}, "sites": [["Na", "2a", 0.0142, 0, 0.337], ["Na", "2a", 0.0223, 0.3264, 0.0261], ["Na", "2a", 0.4892, 0.2724, 0.4688], ["Sr", "2a", 0.4704, 0.5969, 0.1803], ["C", "2a", 0.0227, 0.071, 0.6527], ["P", "2a", 0.4909, 0.5555, 0.8256], ["O", "2a", 0.0259, 0.1135, 0.7923], ["O", "2a", 0.187, 0.5735, 0.421], ["O", "2a", 0.2313, 0.0297, 0.5892], ["O", "2a", 0.357, 0.9438, 0.0544], ["O", "2a", 0.2223, 0.5892, 0.8832], ["O", "2a", 0.4734, 0.4264, 0.6871], ["O", "2a", 0.3677, 0.2452, 0.2134]], "relaxed_in": "r²SCAN", "starting_structure": "a calculated one from the Materials Project"}, "values": {"largest_longitudinal_e_C_per_m2": 0.46, "largest_longitudinal_d_pC_per_N": null, "largest_shear_d_pC_per_N": null, "size_of_hydrostatic_d_pC_per_N": 3.1, "largest_longitudinal_g_mV_m_per_N": 150, "largest_thickness_coupling_k2_percent": null, "largest_shear_thickness_coupling_k2_percent": null, "largest_clamped_film_e31f_C_per_m2": 0.8, "largest_harvesting_figure_GPa": null, "e_C_per_m2": {"e14": 0.06, "e16": 0.22, "e21": 0.07, "e22": -0.05, "e23": 0.51, "e25": 0.44, "e34": 0.12, "e36": 0.07}, "d_pC_per_N": null, "elastic_constants_GPa": {"C11": 109, "C12": 26.6, "C13": 38.3, "C22": 99.6, "C23": 32.0, "C33": 104, "C44": 21.4, "C55": 25.7, "C66": 10.9, "C15": -4.9, "C25": 3.5, "C35": -2.5, "C46": -2.9}}, "ground_state": {"method": "r²SCAN", "program": "dft", "energy_above_hull_meV_per_atom": 10, "magnetic_order": "none"}, "notes_on_the_results": {"notes": ["Strain coefficients, for a free crystal, as calculated but too unsure to count: d₁₄ = 5.9, d₁₆ = 21.4, d₂₁ = 0.0, d₂₂ = −3.2, d₂₃ = 6.3, d₂₅ = 18.3, d₃₄ = 6.7 and d₃₆ = 8.2 pC/N.", "The longitudinal e is largest in size along (x, y, z) = (0.52, 0.56, 0.64), at +0.46 C/m². Of that, +0.07 comes from the electrons with the atoms held, and +0.39 from the atoms' shifts, to which the vibration at 51 cm⁻¹ (58% O and 27% Na, by kinetic energy) gives +0.20.", "The coupling k² of a plate's longitudinal thickness vibration is too unsure to count as a result, since a strain or a vibration is so soft that a small error in its stiffness would change it by more than a quarter. A shear thickness vibration's k² is too unsure to count as a result, since a small error in the forces would change it by more than a quarter.", "In a film that its substrate holds in the plane, the transverse coefficient e₃₁,f, which is the charge on its faces for a stretch in the plane, is up to 0.80 C/m² in size, with the film's normal along b. With that normal, e₃₁,f is +0.80 C/m² for a stretch along (x, y, z) = (0.53, 0.00, 0.85), against −0.19 for one across that. Of the +0.80, +0.09 comes from the electrons with the atoms held, and +0.71 from the atoms' shifts, to which the vibration at 51 cm⁻¹ (58% O and 27% Na, by kinetic energy) gives +0.58. Its square over the permittivity is too unsure to count as a result, since a small error in the forces would change that by more than a quarter.", "The strain coefficients d are too unsure to count one by one, since together they would change by more than a quarter with C₁₁, C₂₂, … C₆₆ each 1 GPa stiffer and the vibrations stiffer by their likely error. Most of that change comes from the vibrations, the lowest of which is at 45 cm⁻¹. So stiffened, the largest longitudinal d would be 8.6 pC/N and the largest shear coefficient would be 16.4 pC/N. A plate's largest voltage coefficient g is less sensitive, and is 150 mV m/N in size, with the field along (x, y, z) = (0.64, 0.51, 0.58). The hydrostatic coefficient, which is the polarisation that an equal pressure on all sides gives, is less sensitive, and is 3.1 pC/N in size. The least principal strain coefficient for a field along the polar axis is too unsure to count as a result, since a small error in the forces would change it by more than a quarter.", "Those oversensitive figures came out as follows: the longitudinal k² 3.5%, the shear k² 7.6%, e₃₁,f²/ε 6.6 GPa, the largest longitudinal d 12.5 pC/N, the largest shear coefficient 24.2 pC/N and the least principal strain coefficient −6.5 pC/N.", "The remaining notes are on the crystal's structure and ground state.", "The crystal's relaxation moved far from the starting structure.", "Learned potentials relaxed some other structures of this formula and put them higher, and DFT didn't calculate them, so one may still be lower."]}, "run_times": {"this_property": ["r²SCAN DFPT Γ-point phonons, permittivity and Born charges with their ground state (26 atoms, 36 k-points, further k-points of its own for the field's response): 59 s on 16 vCPUs (AMD EPYC).", "r²SCAN single point with Berry-phase polarisation, 5 runs (26 atoms, 60 k-points): 43 to 45 s each on 4 vCPUs (Intel Xeon), summing to 3.6 min.", "r²SCAN single point with Berry-phase polarisation, 4 runs (26 atoms, 60 k-points): 9 to 14 s each on 16 vCPUs (AMD EPYC), summing to 45 s.", "Together these used 42 vCPU-minutes."]}}